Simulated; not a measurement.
{"formula": "RuAl3", "space_group": "P4_2/mnm", "property": "elastic stiffness", "method": {"name": "r²SCAN, from the stresses under strains of about 1% with the atoms relaxed, at 0 K", "program": "dft", "known_error": "In our tests of r²SCAN on semiconductors and insulators without moments, the bulk modulus was typically 6% from the measured one (167 crystals), and the shear modulus 4%, mostly too high (57). The strained cells have tetrahedra with Blöchl's correction."}, "notes": ["The constants are the independent ones, in Voigt's notation, with x along a and y in the plane of a and b.", "The first three moduli are a polycrystal's, as Hill's means of Reuss's and Voigt's bounds, and they give the sound speeds and the Debye temperature. The hydrostatic bulk modulus is a single crystal's, in the limit of zero pressure. The minimum conductivity is Cahill's estimate of what vibrations alone would carry in the same solid fully disordered, at high temperature, and isn't the crystal's.", "An elastically stable crystal can still have unstable vibrations.", "The remaining notes are on the crystal's structure and ground state.", "In an intermetallic compound, boride, carbide or silicide of a transition metal, the gap in r²SCAN can be too wide as well as too narrow."], "structure": {"cell": {"a": 6.493, "c": 6.549}, "sites": [["Ru", "4f", 0.1578, 0.1578, 0], ["Al", "4c", 0, 0.5, 0], ["Al", "8j", 0.3446, 0.3446, 0.2655]], "relaxed_in": "r²SCAN", "starting_structure": "a calculated one from the Alexandria database"}, "values": {"bulk_modulus_GPa": 123, "shear_modulus_GPa": 73.2, "young_modulus_GPa": 183, "poisson_ratio": 0.25, "elastically_stable": true, "elastic_constants_GPa": {"C11": 236, "C12": 71.8, "C13": 94.5, "C33": 139, "C44": 92.8, "C66": 94.3}, "density_g_per_cm3": 4.38, "hydrostatic_bulk_modulus_GPa": 120, "bulk_modulus_bounds_GPa": [120, 126], "shear_modulus_bounds_GPa": [67.0, 79.3], "universal_anisotropy_index": 0.96, "bulk_over_shear_modulus": 1.68, "young_moduli_along_x_y_z_GPa": [171, 171, 81.3], "linear_compressibilities_along_x_y_z_per_TPa": [1.8, 1.8, 4.74], "longitudinal_sound_speed_km_per_s": 7.1, "transverse_sound_speed_km_per_s": 4.09, "mean_sound_speed_km_per_s": 4.54, "debye_temperature_K": 523, "minimum_lattice_thermal_conductivity_W_per_m_K": 1.3}, "ground_state": {"method": "r²SCAN", "program": "dft", "energy_above_hull_meV_per_atom": 79, "magnetic_order": "none"}, "run_times": {"this_property": ["r²SCAN relaxation in a fixed cell for the elastic constants, 4 runs (16 atoms, 11×11×11 k-mesh, 4 steps): 45 to 57 s each on 16 vCPUs (Intel Xeon), summing to 3.4 min."]}}